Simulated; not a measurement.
{"series": "surface segregation, as the face changes (dopant: Sb; crystal: Si; cover: H)", "what_changes": "the face", "about": "These values are gathered from the members' own records, and the series may have further members that aren't given here. A pair of members is compared in the methods that have both. The methods disagree on it if two put it in opposite orders, each by more than any stated margin, and it's otherwise too close to tell if one is within that margin. Signs are counted likewise. A percentage is null where the mean size is within the margin. Agreement between methods doesn't show that they're right.", "quantities": [{"quantity": "the segregation energy from a deep layer to the lowest site in the outermost layer of the atoms that it replaces, with any cover left in place, in eV", "methods_and_checks": ["Plane-wave PAW DFT on slabs in VASP 6.6.1, with no zero-point terms. The structures were relaxed with r²SCAN+rVV10, and any other method is a single point on those. This sort of step missed our check against measurements. Against 6 measured segregation enthalpies on Si(001) and Ge(001), r²SCAN+rVV10 was off by 0.29 eV on average (53% of their mean size), and too low in 4. On the same structures the error was 0.30 eV (53%) in HSE06-D3(BJ), 0.26 eV (47%) in rev-vdW-DF2, 0.28 eV (51%) in RPBE. Of 9 differences over 0.3 eV between those cases, r²SCAN+rVV10 had the right sign in 8, and was off by 0.39 eV (72%) on average. The references are all one laboratory's, from growth that may not have reached equilibrium, and no compound was checked. These checks, and any counts of repeated searches, are from calculations in our DFT code, another code. On our DFT code's structures for 81 cases, VASP's barriers and energies differed from that code's by a mean 0.016 eV in r²SCAN+rVV10 (1.4% of their mean size), by 0.009 eV or less in HSE06-D3(BJ) and RPBE (under 1%), and by 0.031 eV in rev-vdW-DF2 (3%). In the 38 quickest of 64 cases that were repeated whole, r²SCAN+rVV10's values differed by a median 0.013 eV (1%). But three of those searches ended with another path or site, and had values up to fourfold, or 1.5 eV, apart. RPBE has no dispersion term, so can put a state that dispersion binds, as it does a large adsorbed molecule, far too high. The methods' agreement is therefore also counted without it. "], "members": [{"member": "(001)-2×1", "note": "Its own record lists a doubt.", "HSE06-D3(BJ)": 0.42, "rev-vdW-DF2": 0.31, "RPBE": 0.3}, {"member": "(110)", "HSE06-D3(BJ)": 0.57, "rev-vdW-DF2": 0.46, "RPBE": 0.48}]}, {"quantity": "the segregation energy from a deep layer to the lowest site in the second outermost layer of the atoms that it replaces, with any cover left in place, in eV", "methods_and_checks": ["Plane-wave PAW DFT on slabs in VASP 6.6.1, with no zero-point terms. The structures were relaxed with r²SCAN+rVV10, and any other method is a single point on those. This sort of step missed our check against measurements. Against 6 measured segregation enthalpies on Si(001) and Ge(001), r²SCAN+rVV10 was off by 0.29 eV on average (53% of their mean size), and too low in 4. On the same structures the error was 0.30 eV (53%) in HSE06-D3(BJ), 0.26 eV (47%) in rev-vdW-DF2, 0.28 eV (51%) in RPBE. Of 9 differences over 0.3 eV between those cases, r²SCAN+rVV10 had the right sign in 8, and was off by 0.39 eV (72%) on average. The references are all one laboratory's, from growth that may not have reached equilibrium, and no compound was checked. These checks, and any counts of repeated searches, are from calculations in our DFT code, another code. On our DFT code's structures for 81 cases, VASP's barriers and energies differed from that code's by a mean 0.016 eV in r²SCAN+rVV10 (1.4% of their mean size), by 0.009 eV or less in HSE06-D3(BJ) and RPBE (under 1%), and by 0.031 eV in rev-vdW-DF2 (3%). In the 38 quickest of 64 cases that were repeated whole, r²SCAN+rVV10's values differed by a median 0.013 eV (1%). But three of those searches ended with another path or site, and had values up to fourfold, or 1.5 eV, apart. RPBE has no dispersion term, so can put a state that dispersion binds, as it does a large adsorbed molecule, far too high. The methods' agreement is therefore also counted without it. "], "members": [{"member": "(001)-2×1", "note": "Its own record lists a doubt.", "r²SCAN+rVV10": -0.07, "HSE06-D3(BJ)": -0.03, "rev-vdW-DF2": -0.06, "RPBE": -0.06}, {"member": "(110)", "r²SCAN+rVV10": 0.09, "HSE06-D3(BJ)": 0.12, "rev-vdW-DF2": 0.07, "RPBE": 0.08}], "agreement": {"margin": 0.03, "all methods but RPBE": {"on_each_member's_sign": {"agree": 1, "disagree": 0, "too_close_to_tell": 1}, "on_each_pair's_order": {"agree": 1, "disagree": 0}}, "all methods": {"on_each_member's_sign": {"agree": 1, "disagree": 0, "too_close_to_tell": 1}, "on_each_pair's_order": {"agree": 1, "disagree": 0}}, "HSE06-D3(BJ) against r²SCAN+rVV10": {"on_each_member's_sign": {"agree": 1, "disagree": 0, "too_close_to_tell": 1}, "on_each_pair's_order": {"agree": 1, "disagree": 0}, "mean_difference": 0.035, "mean_absolute_difference_as_percent_of_the_mean_size": 43.8, "mean_absolute_difference_in_changes_between_members_as_percent_of_their_mean_size": 6.3}, "rev-vdW-DF2 against r²SCAN+rVV10": {"on_each_member's_sign": {"agree": 2, "disagree": 0}, "on_each_pair's_order": {"agree": 1, "disagree": 0}, "mean_difference": -0.005, "mean_absolute_difference_as_percent_of_the_mean_size": 18.8, "mean_absolute_difference_in_changes_between_members_as_percent_of_their_mean_size": 18.8}, "RPBE against r²SCAN+rVV10": {"on_each_member's_sign": {"agree": 2, "disagree": 0}, "on_each_pair's_order": {"agree": 1, "disagree": 0}, "mean_difference": 0.0, "mean_absolute_difference_as_percent_of_the_mean_size": 12.5, "mean_absolute_difference_in_changes_between_members_as_percent_of_their_mean_size": 12.5}}}, {"quantity": "the segregation energy from a deep layer to a bare top site, whose covering atom goes to the gas as half a molecule, in eV", "methods_and_checks": ["Plane-wave PAW DFT on slabs in VASP 6.6.1, with no zero-point terms. The structures were relaxed with r²SCAN+rVV10, and any other method is a single point on those. This sort of step missed our check against measurements. Against 6 measured segregation enthalpies on Si(001) and Ge(001), r²SCAN+rVV10 was off by 0.29 eV on average (53% of their mean size), and too low in 4. On the same structures the error was 0.30 eV (53%) in HSE06-D3(BJ), 0.26 eV (47%) in rev-vdW-DF2, 0.28 eV (51%) in RPBE. Of 9 differences over 0.3 eV between those cases, r²SCAN+rVV10 had the right sign in 8, and was off by 0.39 eV (72%) on average. The references are all one laboratory's, from growth that may not have reached equilibrium, and no compound was checked. These checks, and any counts of repeated searches, are from calculations in our DFT code, another code. On our DFT code's structures for 81 cases, VASP's barriers and energies differed from that code's by a mean 0.016 eV in r²SCAN+rVV10 (1.4% of their mean size), by 0.009 eV or less in HSE06-D3(BJ) and RPBE (under 1%), and by 0.031 eV in rev-vdW-DF2 (3%). In the 38 quickest of 64 cases that were repeated whole, r²SCAN+rVV10's values differed by a median 0.013 eV (1%). But three of those searches ended with another path or site, and had values up to fourfold, or 1.5 eV, apart. RPBE has no dispersion term, so can put a state that dispersion binds, as it does a large adsorbed molecule, far too high. The methods' agreement is therefore also counted without it. "], "members": [{"member": "(001)-2×1", "note": "Its own record lists a doubt.", "r²SCAN+rVV10": -1.28, "HSE06-D3(BJ)": -1.22, "rev-vdW-DF2": -1.28, "RPBE": -1.41}, {"member": "(110)", "r²SCAN+rVV10": -1.17, "HSE06-D3(BJ)": -1.09, "rev-vdW-DF2": -1.17, "RPBE": -1.28}], "agreement": {"margin": 0.03, "all methods but RPBE": {"on_each_member's_sign": {"agree": 2, "disagree": 0}, "on_each_pair's_order": {"agree": 1, "disagree": 0}}, "all methods": {"on_each_member's_sign": {"agree": 2, "disagree": 0}, "on_each_pair's_order": {"agree": 1, "disagree": 0}}, "HSE06-D3(BJ) against r²SCAN+rVV10": {"on_each_member's_sign": {"agree": 2, "disagree": 0}, "on_each_pair's_order": {"agree": 1, "disagree": 0}, "mean_difference": 0.07, "mean_absolute_difference_as_percent_of_the_mean_size": 5.7, "mean_absolute_difference_in_changes_between_members_as_percent_of_their_mean_size": 18.2}, "rev-vdW-DF2 against r²SCAN+rVV10": {"on_each_member's_sign": {"agree": 2, "disagree": 0}, "on_each_pair's_order": {"agree": 1, "disagree": 0}, "mean_difference": 0.0, "mean_absolute_difference_as_percent_of_the_mean_size": 0.0, "mean_absolute_difference_in_changes_between_members_as_percent_of_their_mean_size": 0.0}, "RPBE against r²SCAN+rVV10": {"on_each_member's_sign": {"agree": 2, "disagree": 0}, "on_each_pair's_order": {"agree": 1, "disagree": 0}, "mean_difference": -0.12, "mean_absolute_difference_as_percent_of_the_mean_size": 9.8, "mean_absolute_difference_in_changes_between_members_as_percent_of_their_mean_size": 18.2}}}]}